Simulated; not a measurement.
{"formula": "MgTe2O5", "space_group": "Pbcn", "property": "band gap under pressure", "method": {"name": "r²SCAN, from cells of slightly less and more volume with the shape and atoms relaxed, at 0 K", "program": "dft", "known_error": "In our tests of r²SCAN on nine mostly stiff crystals without moments, the gap's dE/d ln V was on average 1.0 eV from the measured one and its dE/dP 7 meV per GPa, though a soft crystal's error per GPa can be many times that."}, "notes": ["The slopes leave out spin–orbit coupling, which can change them.", "The remaining notes are on the crystal's structure and ground state.", "The gap in r²SCAN is typically 20 to 30% too narrow, by our tests."], "values": {"gap_slope_with_pressure_meV_per_GPa": -18.6, "gap_slope_with_log_volume_eV": 1.21, "least_direct_gap_slope_with_log_volume_eV": 1.21, "hydrostatic_bulk_modulus_GPa": 65.2}, "structure": {"cell": {"a": 7.291, "b": 10.697, "c": 5.988}, "sites": [["Mg", "4c", 0, 0.0574, 0.25], ["Te", "8d", 0.1347, 0.3455, 0.009], ["O", "4c", 0, 0.4372, 0.25], ["O", "8d", 0.1485, 0.066, 0.5504], ["O", "8d", 0.1897, 0.2051, 0.1832]], "relaxed_in": "r²SCAN", "starting_structure": "a measured one from the Crystallography Open Database"}, "ground_state": {"method": "r²SCAN", "program": "dft", "energy_above_hull_meV_per_atom": 10, "band_gap_eV": 2.74, "band_gap_with_spin_orbit_eV": 2.69, "magnetic_order": "none"}, "notes_on_the_results": {"notes": ["With 2% less and more volume (steps of 0.02 in ln V), and the shape and atoms relaxed, the pressure changes by +1.37 and −1.24 GPa, which is a bulk modulus of 65.2 GPa. Each 1% of volume changes a by 0.31%, b by 0.33% and c by 0.36%.", "The r²SCAN gap changes by −24 meV when squeezed and by +24 meV when stretched, so dE/d ln V is 1.21 eV and dE/dP is −18.6 meV per GPa.", "The gap stays direct, so the least direct gap has nearly the same slope."]}, "run_times": {"this_property": ["r²SCAN relaxation in a fixed cell, 6 runs (32 atoms, 80 k-points): from 23 s (4 steps) to 55 s (6 steps) on 16 vCPUs (AMD EPYC), summing to 3.8 min.", "r²SCAN single point with band energies, 3 runs (32 atoms, 24 k-points): from 17 s to 20 s (both of those: bands at 52 k-points) on 16 vCPUs (AMD EPYC), summing to 54 s.", "Together these used 75 vCPU-minutes."]}}